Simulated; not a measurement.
{"formula": "KO2", "space_group": "Fmmm", "property": "relaxed structure and ground state", "method": {"name": "MS2", "program": "VASP 6.6.1", "in_general": "The crystal is relaxed with density functional theory in VASP, a plane-wave PAW code, using MS2, a meta-GGA functional, with spin. DFT starts from a learned potential's guess (PET-MAD or PET-OMat) where that lies near the starting structure, and from the starting structure too where the guess goes far. A few collinear magnetic orders are tried wherever a moment survives, and the relaxation keeps the starting symmetry unless such an order lowers it. All this is at 0 K, for perfectly ordered crystals, without zero-point energy, spin–orbit coupling, a Hubbard U or long-range dispersion forces. VASP gives the energies, forces and stresses, and our own optimiser moves the atoms and the cell, with the stress corrected for the finite cutoff. In our tests, runs on one structure settled in states up to 0.17 eV per atom apart, and volumes were up to 8% too small."}, "caution": "Some of these results are doubtful; see the notes after them.", "values": {"volume_Å3_per_atom": 17.65, "density_g_per_cm3": 2.23, "formation_energy_eV_per_atom": -0.917, "band_gap_eV": 0.45, "least_direct_gap_eV": 0.57, "magnetic_order": "antiferromagnetic", "net_spin_moment_μB_per_formula_unit": 0.0, "largest_atomic_spin_moment_μB": 0.31}, "structure": {"cell": {"a": 5.379, "b": 5.711, "c": 6.896}, "sites": [["K", "4a", 0, 0, 0], ["O", "8i", 0, 0, 0.4017]], "relaxed_in": "MS2", "starting_structure": "a measured one from the Crystallography Open Database", "before_relaxation": {"space_group": "I4/mmm", "cell": {"a": 4.033, "c": 6.699}, "sites": [["K", "2a", 0, 0, 0], ["O", "4e", 0, 0, 0.4045]]}}, "measured": ["Measured at an unlisted temperature, in space group I4/mmm: a = 4.033 Å and c = 6.699 Å (Abrahams and Kalnajs, Acta Crystallographica 8, 503, 1955; COD 2310803). The relaxed volume is 2.8% smaller. The relaxed crystal is less symmetric than the measured one: its cell's shape differs by strains of up to 4.9%, and its atoms are displaced by up to 0.02 Å."], "notes_on_the_results": {"notes": ["Relaxed KO₂: space group Fmmm, 3 atoms in the primitive cell, 17.65 Å³ per atom, 2.23 g/cm³", "The crystal began in space group I4/mmm with 3 atoms in the primitive cell, and lost some of that symmetry.", "Neighbours: K has 10 O (6 at 2.77 and 4 at 2.93 Å). O has 1 O at 1.36 Å and 5 K (3 at 2.77 and 2 at 2.93 Å). The shortest K–K distance is 3.92 Å.", "Formation energy: −0.917 eV per atom, from bcc K (space group Im-3m) and O₂ molecules.", "Magnetism: antiferromagnetic, with no net moment. Spins are parallel out to 1.36 Å, and opposed in all of the O–O pairs at 3.41 Å and in none at 3.54 Å. The spins form alternating (100) layers, 2.7 Å apart. In the usual tetragonal axes of the undistorted crystal, they are (110) layers. The moments within atomic spheres, whose radii are about 0.4 of each atom's shortest bond and so grow with it, are O ±0.31 μB.", "This is the lowest state found from six collinear starts. On the structure to which parallel spins first relaxed, rougher runs with fewer k-points give the states these energies in meV per O, by the share of O–O pairs that are opposed: this order (half at 3.38 Å, all at 3.88 Å and none at 5.31 Å), −32; parallel, 0; half at 3.38 Å, all at 3.88 Å and all at 5.31 Å, +24; half at 3.38 Å, half at 3.88 Å and all at 5.31 Å, +24. With each relaxed and with the full k-points, this state lies 1.6 meV per O below parallel spins. The list leaves out further states, from +54 up. In the list, the states at 0 and +24 are metals.", "Parallel spins gain 46 meV per O by a distortion that changes the crystal's symmetry, to which an opposed order led, and the comparison allows for that.", "The list is from before parallel spins gained 46 meV per O, so its differences hold much of that gain, and aren't couplings of the spins.", "Band gap (MS2): 0.45 eV, indirect. The least direct gap is 0.57 eV. That is in the zone of the magnetic cell, which is twice as large as the crystal's primitive cell and folds its bands."]}, "run_times": {"this_calculation": ["VASP, MS2 single point, 10 runs: from 19 s (3 atoms, 245 k-points, light settings) to 2.7 min (12 atoms, 64 k-points, spin-polarised, light settings) on 4 vCPUs, summing to 11 min.", "VASP, MS2 single point (6 atoms, 500 k-points, spin-polarised): 78 s on 16 vCPUs (AMD EPYC).", "The learned potential PET-OMat, finite-difference Hessian to precondition DFT's relaxation, 3 runs: from 7 s (3 atoms) to 15 s (6 atoms) on 4 vCPUs, summing to 36 s.", "VASP, MS2 relaxation, 2 runs (spin-polarised): 2.7 min (3 atoms, 432 k-points, 4 steps) and 6.1 min (6 atoms, 108 k-points, 5 steps) on 4 vCPUs (AMD EPYC).", "VASP, MS2 relaxation (3 atoms, 2,304 k-points, spin-polarised, 3 steps): 2.3 min on 16 vCPUs (AMD EPYC).", "VASP, MS2 single point with band energies (6 atoms, 192 k-points, bands at 250 k-points, spin-polarised): 4.5 min on 16 vCPUs (AMD EPYC).", "Together these used 3.5 vCPU-hours."]}}